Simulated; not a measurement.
{"formula": "Zr3Ni4Sb4", "space_group": "I-42m", "property": "band gap under pressure", "method": {"name": "r²SCAN, from cells of slightly less and more volume with the shape and atoms relaxed, at 0 K", "program": "dft", "known_error": "In our tests of r²SCAN on nine mostly stiff crystals without moments, the gap's dE/d ln V was on average 1.0 eV from the measured one and its dE/dP 7 meV per GPa, though a soft crystal's error per GPa can be many times that."}, "notes": ["The slopes leave out spin–orbit coupling, which can change them."], "caution": "Some of these results are doubtful; see the notes after them.", "structure": {"cell": {"a": 6.071, "c": 12.002}, "sites": [["Zr", "2a", 0, 0, 0], ["Zr", "4d", 0, 0.5, 0.25], ["Ni", "8i", 0.2396, 0.2396, 0.1289], ["Sb", "4c", 0, 0.5, 0], ["Sb", "4e", 0, 0, 0.2629]], "relaxed_in": "r²SCAN", "starting_structure": "a calculated one from the Open Quantum Materials Database"}, "values": {"gap_slope_with_pressure_meV_per_GPa": 1.6, "gap_slope_with_log_volume_eV": -0.19, "least_direct_gap_slope_with_log_volume_eV": -0.12, "hydrostatic_bulk_modulus_GPa": 117}, "ground_state": {"method": "r²SCAN", "program": "dft", "energy_above_hull_meV_per_atom": 0, "band_gap_eV": 0.78, "band_gap_with_spin_orbit_eV": 0.77, "magnetic_order": "none"}, "notes_on_the_results": {"notes": ["With 2% less and more volume (steps of 0.02 in ln V), and the shape and atoms relaxed, the pressure changes by +2.45 and −2.24 GPa, which is a bulk modulus of 117 GPa. Each 1% of volume changes a by 0.33% and c by 0.35%.", "The r²SCAN gap changes by +3 meV when squeezed and by −4 meV when stretched, so dE/d ln V is −0.19 eV and dE/dP is 1.6 meV per GPa.", "The least direct gap changes by +2 meV when squeezed and by −2 meV when stretched, so its dE/d ln V is −0.12 eV and its dE/dP is 1.0 meV per GPa.", "A slope of under 1 eV in the volume is within the method's error, so even its sign is unsure.", "The remaining notes are on the crystal's structure and ground state.", "Without spin–orbit coupling, a narrow gap in r²SCAN of a compound of Sb, Te, Hg or Tl can be too wide as well as too narrow."]}, "run_times": {"this_property": ["r²SCAN relaxation in a fixed cell, 5 runs (11 atoms, 200 k-points): from 9 s (1 step) to 19 s (3 steps) on 16 vCPUs (AMD EPYC), summing to 62 s.", "r²SCAN single point with band energies, 3 runs (11 atoms, 5×5×5 k-mesh): from 24 s to 26 s (both of those: bands at 34 k-points) on 4 vCPUs (AMD EPYC), summing to 76 s.", "Together these used 22 vCPU-minutes."]}}